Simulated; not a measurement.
{"material": "amorphous Si₈₈Mg₆Sr₆ oxide", "family": "silicate, aluminate and oxynitride glasses", "design": {"Al": 0, "Mg": 6, "Sr": 6, "La": 0, "Y": 0, "Sc": 0, "Ta": 0, "Ti": 0, "nitrogen": 0}, "nominal_atomic_percent": {"Si": 30.56, "Mg": 2.08, "Sr": 2.08, "O": 65.28}, "method": "A learned potential (a NEP fitted to r²SCAN) cooled 16 melts of about 400 atoms from 4104 K at 7 K/ps in LAMMPS. Anions were kept from pairing in the melts, and any percentage of N in the name is of the anions. The densities and neighbours are the potential's, at 300 K, over the 16 that stayed amorphous. The mean coordination counts the anions around a cation, which lie within 2.7 Å of Mg, 2.1 Å of Si and 3.3 Å of Sr. The neighbours are counted in the same way. The rest are means over small cells, which the potential quenched faster. r²SCAN in the DFT code relaxed the atoms without spin, in a cell whose volume the potential had set, and HSE06 was run on the result. A gap lies between a cell's highest filled and lowest empty levels at Γ, so tail and defect states count. The formation energy is from the elements' crystals and O₂ and N₂ molecules, with no correction. The quench is many orders of magnitude faster than any real melt's, and the glass has no hydrogen or pores, so a deposited film may be denser or lighter. This composition may crystallise or unmix when it is really melted.", "check_against_measurements": {"summary": "This method's density was compared with 56 measurements on bulk silicate, aluminate and oxynitride glasses, of which 23 were new after the potential's last refit. It was 4% low on average and 11% low at worst, in the only glass with Ta, and a change between two glasses was off by 3.7% (root mean square). Only one glass had Ti, and every one with nitrogen also had Mg, Sr, Sc, Y or La. The number density is the same quantity over the known mean mass, so it has the same errors. No deposited film was compared, and nor was any gap, formation energy or coordination number.", "properties": {"density": {"bar": "met", "least_change_taken_as_resolved": "8%"}, "number density": {"bar": "met", "least_change_taken_as_resolved": "8%"}}}, "density_g_per_cm3": {"mean": 2.369, "standard_error": 0.011}, "atoms_per_nm3": {"mean": 66.803, "standard_error": 0.328}, "mean_coordination": {"mean": 4.178, "standard_error": 0.006}, "formation_energy_ev_per_atom": {"mean": -2.937, "standard_error": 0.008}, "r2scan_gap_ev": {"mean": 4.56, "standard_error": 0.056}, "hse06_gap_ev": {"mean": 5.631, "standard_error": 0.064}, "each_glass_density_g_per_cm3": [2.395, 2.4, 2.429, 2.414, 2.334, 2.364, 2.354, 2.348, 2.322, 2.364, 2.398, 2.339, 2.293, 2.302, 2.417, 2.426], "neighbours": {"Mg": {"O": {"number": 4.271, "distance_angstrom": 2.037}}, "Si": {"O": {"number": 4.006, "distance_angstrom": 1.627}}, "Sr": {"O": {"number": 6.617, "distance_angstrom": 2.706}}}, "small_cells": {"asked": 6, "relaxed": 6, "with_hse06": 6, "whose_relaxation_ended_early": 0, "with_crystalline_order": 0}, "run_times": ["a learned potential's quench at 7 K/ps in LAMMPS, 4 melts to a run, 4 runs (398 to 400 atoms): 3,316 to 4,200 s each on 4 vCPUs (AMD EPYC).", "a learned potential's quench of 6 small cells in LAMMPS (80 atoms): 248 s on 4 vCPUs (AMD EPYC).", "r²SCAN relaxation, 6 runs (80 to 81 atoms): 29 to 106 s each on 16 vCPUs (AMD EPYC, Intel Xeon).", "r²SCAN single point, 6 runs (80 to 81 atoms): 6 to 16 s each on 16 vCPUs (AMD EPYC, Intel Xeon).", "HSE06 single point, 6 runs (80 to 81 atoms): 19 to 41 s each on 16 vCPUs (Intel Xeon)."]}